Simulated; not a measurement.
{"formula": "Rb2(C6HO4Cl2)2(C6H2O4Cl2)·6H2O", "space_group": "P-1", "property": "point defect", "of": {"defect": "C vacancy", "site_is_one_of": [["C", "2i", 0.3122, 0.7909, 0.1621], ["C", "2i", 0.312, 0.9444, 0.1365], ["C", "2i", 0.3334, 0.9862, 0.4679], ["C", "2i", 0.3564, 0.8362, 0.4933], ["C", "2i", 0.3688, 0.9141, 0.8174], ["C", "2i", 0.3713, 0.0689, 0.804], ["C", "2i", 0.4578, 0.7773, 0.1804], ["C", "2i", 0.4743, 0.1406, 0.4757], ["C", "2i", 0.4843, 0.1021, 0.1468]]}, "method": {"name": "DD-RSH-CAM supercell at one k-point, with the atoms held where r²SCAN+rVV10 left them after a search in PBEsol, and corrected for its size", "program": "VASP 6.6.1, with our DFT code for the band gap and the permittivities, and pydefect 0.10.1 for the correction"}, "notes": ["Only the nearest neighbours are listed, so longer bonds may be left out.", "The remaining notes are on the crystal's structure and ground state.", "The gap in r²SCAN+rVV10 is typically 20 to 30% too narrow, by our tests."], "caution": "Some of these results are doubtful; see the notes after them.", "values": {"host_band_gap_eV": 3.28, "stable_charges": [1, 0], "transition_levels": [{"charges": "+1/0", "above_valence_band_eV": 1.18, "below_conduction_band_eV": 2.1}]}, "structure": {"cell": {"a": 9.085, "b": 9.1, "c": 9.418, "alpha": 93.26, "beta": 97.67, "gamma": 117.9}, "sites": [["Rb", "2i", 0.1701, 0.2611, 0.0512], ["H", "2i", -0.0067, 0.3363, 0.5475], ["H", "2i", 0.0455, 0.9397, 0.7001], ["H", "2i", 0.0871, 0.2219, 0.4119], ["H", "2i", 0.162, 0.4857, 0.5195], ["H", "2i", 0.144, 0.0445, 0.3989], ["H", "2i", 0.2314, 0.4001, 0.7164], ["H", "2i", 0.3674, 0.5553, 0.8281], ["H", "2i", 0.433, 0.3697, 0.804], ["C", "2i", 0.3122, 0.7909, 0.1621], ["C", "2i", 0.312, 0.9444, 0.1365], ["C", "2i", 0.3334, 0.9862, 0.4679], ["C", "2i", 0.3564, 0.8362, 0.4933], ["C", "2i", 0.3688, 0.9141, 0.8174], ["C", "2i", 0.3713, 0.0689, 0.804], ["C", "2i", 0.4578, 0.7773, 0.1804], ["C", "2i", 0.4743, 0.1406, 0.4757], ["C", "2i", 0.4843, 0.1021, 0.1468], ["O", "2i", 0.0765, 0.1343, 0.3374], ["O", "2i", 0.1125, 0.3716, 0.5447], ["O", "2i", 0.1769, 0.952, 0.4414], ["O", "2i", 0.1826, 0.9565, 0.1061], ["O", "2i", 0.2282, 0.6986, 0.4847], ["O", "2i", 0.2446, 0.0901, 0.7807], ["O", "2i", 0.3087, 0.432, 0.8102], ["O", "2i", 0.4521, 0.6328, 0.1877], ["O", "2i", 0.4818, 0.2336, 0.1216], ["Cl", "2i", 0.1192, 0.6162, 0.1529], ["Cl", "2i", 0.1755, 0.7351, 0.7981], ["Cl", "2i", 0.4555, 0.3169, 0.4522]], "relaxed_in": "r²SCAN+rVV10", "starting_structure": "a measured one from the Crystallography Open Database"}, "ground_state": {"method": "r²SCAN+rVV10", "program": "our DFT code", "energy_above_hull_meV_per_atom": 216, "magnetic_order": "none"}, "notes_on_the_results": {"notes": ["Charges from +2 to −2 were calculated, in a supercell of 120 atoms whose images lie 9.4 Å apart. There, at one mean-value k-point, away from Γ, VASP relaxed 16 defect structures with PBEsol, and then, with r²SCAN+rVV10, the best at each charge that the defect held. A relaxation stops, often at its first step in the second functional, once it is predicted to gain under 4 meV more in the first or 8 meV in the second, and that gain is counted. One that runs out of steps may have up to 50 meV left. The size correction (after Kumagai and Oba) uses a static permittivity of 5.1 to 8.7 by axis. Of the nine sites that C has, only three were calculated.", "VASP then ran DD-RSH-CAM on three of the defect's structures and on the perfect cell, with the atoms held. Those are the states that were stable in r²SCAN or might become so, and the hybrid hasn't tested any other charge. The valence-band top is the perfect cell's highest level, moved by r²SCAN's step from its k-point to the true top, and the gap of 3.3 eV is DD-RSH-CAM's by our DFT code. DD-RSH-CAM's share of exact exchange falls from 100% at short range to 30% at long range, which is the inverse of the crystal's electronic permittivity, and is half way between at 0.4 Å.", "As the Fermi level rises through the gap, the defect's charge goes from +1 to 0. (+1/0) lies 1.18 eV above the valence-band top and 2.10 eV below the conduction-band bottom. No negative state was found to be stable in the gap.", "Counting from the valence-band top, the study from r²SCAN+rVV10's energies, in HSE06's gap of 2.0 eV, has (+1/0) at 0.47 eV. That puts (+1/0) 1.56 eV below HSE06's conduction-band bottom.", "At a charge of 0, one O atom nearby moves 1.3 Å, into the empty site, and then has 2 C at 1.36 to 1.40 Å, and 5 atoms have between them formed 1 H–O bond of 1.07 Å and 2 C–O bonds of 1.36 to 1.40 Å. At a charge of +1, with one unpaired electron and 65% of the atoms' spin on one O and one C, one O atom nearby moves 1.4 Å, into the empty site, and then has 2 C at 1.33 to 1.43 Å.", "At a charge of +2, DD-RSH-CAM leaves a force of 1.8 eV/Å, net of any in the perfect cell, on an atom of a localised state that misses being stable by 0.24 eV, so that state might gain up to some tenths of an eV by relaxing.", "It didn't settle on every site, so a lower one may have been missed.", "In the study in r²SCAN, the last hole at a charge of +1 is bound hardly more deeply, if at all, than one that traps itself in the perfect crystal, which gains at least 0.63 eV with its self-interaction avoided. So it may belong or pass to the host, and that charge may not be stable. In our tests on nine oxides of Zn, Cd or main-group metals, DD-RSH-CAM's gap was always wider than the measured one, by 0.7 eV on average. So this gap may be too wide, and levels may lie nearer one edge or both than is given.", "The remaining notes are on the crystal's structure and ground state.", "Its volume ends 7% smaller than in the measured structure from which it began.", "The crystal's strongest bonds, judged by their lengths, formed layers before its relaxation, and now form a three-dimensional network."], "on_the_method": {"known_error": "This sort of defect wasn't checked systematically, but donors' levels deeper than 0.1 eV were 0.4 eV from measured ones on average, and anion vacancies' 0.2 eV."}}, "run_times": {"this_property": ["Our DFT code, r²SCAN DFPT permittivity and Born charges with their ground state (60 atoms, 48 k-points, further k-points of its own for the field's response): 83 s on 16 vCPUs (AMD EPYC).", "Our DFT code, RPA@r²SCAN dielectric matrix at one q-point with its ground state (60 atoms, 1 k-point, 2,818 empty bands, 100 eV screening cutoff): 5.8 min on 16 vCPUs (Intel Xeon).", "Our DFT code, DD-RSH-CAM single point (60 atoms, 18 k-points): 5.7 min on 32 vCPUs (Intel Xeon).", "Our DFT code, DD-RSH-CAM's screened stand-in single point with band energies (60 atoms, 18 k-points, bands at 1 k-point): 5.9 min on 32 vCPUs (Intel Xeon).", "Our DFT code, r²SCAN single point, 2 runs (60 atoms): 12 s (18 k-points) and 28 s (60 k-points) on 16 vCPUs (AMD EPYC).", "Our DFT code, r²SCAN single point with band energies, 3 runs (60 atoms): from 18 s (18 k-points, bands at 22 k-points) to 38 s (18 k-points, bands at 96 k-points) on 16 vCPUs, summing to 77 s.", "Our DFT code, HSE06 single point with band energies (60 atoms, 18 k-points, bands at 1 k-point): 6.0 min on 32 vCPUs (AMD EPYC).", "Our DFT code, r²SCAN DFPT Γ-point phonons, permittivity and Born charges with their ground state (60 atoms, 48 k-points, further k-points of its own for the field's response): 13 min on 16 vCPUs (AMD EPYC).", "pydefect, finite-size charge corrections, 17 runs: 2 to 4 s each on 4 vCPUs (AMD EPYC), summing to 56 s.", "Its runs, timed or not, include those on the perfect crystal, and the semilocal search for the defect's structures."]}}